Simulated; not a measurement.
{"formula": "SiS2", "space_group": "Pna2_1", "property": "phonon spectrum", "method": {"name": "harmonic phonons by finite displacements in r²SCAN", "program": "The DFT code for the forces and phonopy 4.13 for the interpolation, with our own scripts for the force constants and sums", "known_error": "In our tests of r²SCAN on insulators without moments, the highest optical frequency at Γ, without any longitudinal shift, was typically 1.3% from the measured one (91 crystals) and the entropy at 298 K 1.2% (62), with nine in ten within about 6 and 4%, but one soft polar mode was 30% too low."}, "notes": ["The force constants are from frozen waves at 10 distinct wavevectors, on a superlattice that is at least 15 Å across.", "The LO–TO splitting is from Born charges and ε∞ found by perturbation theory with r²SCAN.", "The optical frequencies at Γ are without the shift of the longitudinal modes.", "The sums over the modes are given whether or not the crystal survives to each temperature, and leave out anharmonicity and thermal expansion.", "An instability between the calculated wavevectors could be missed, as could a weak one to a uniform strain.", "The Debye temperature is that of a Debye spectrum with the same mean frequency, and can lie far from the usual one, which rests on the sound waves.", "The dispersion's lines are in the reciprocal axes of the conventional cell, and run from Γ up to the wave that doubles the primitive cell. A point with * is interpolated, which is least sure for the lowest branches, and can make a real mode imaginary. At ζ = 0 the longitudinal modes have their shift for that direction.", "Wavevectors q are in the reciprocal axes of the conventional cell.", "The remaining notes are on the crystal's structure and ground state.", "The gap in r²SCAN is typically 20 to 30% too narrow, by our tests."], "caution": "The crystal's structure or ground state is in some doubt; see the notes after the results.", "structure": {"cell": {"a": 5.886, "b": 7.792, "c": 5.796}, "sites": [["Si", "4a", 0.0685, 0.1247, 0], ["S", "4a", 0.0473, 0.1152, 0.3699], ["S", "4a", 0.0858, 0.6432, 0.385]], "relaxed_in": "r²SCAN", "starting_structure": "a calculated one from the Open Quantum Materials Database"}, "values": {"has_imaginary_modes": false, "highest_frequency_cm-1": 595, "optical_frequencies_at_gamma_cm-1": [95, 98, 106, 108, 115, 127, 154, 158, 161, 183, 184, 190, 243, 244, 247, 255, 283, 315, 359, 384, 423, 470, 471, 487, 488, 488, 488, 515, 526, 540, 541, 557, 572], "highest_longitudinal_frequency_at_gamma_cm-1": 595, "frequencies_at_zone_boundary_cm-1": {"q = (1/2, 1/2, 0)": [55, 55, 68, 68, 122, 122, 135, 135, 149, 149, 149, 149, 186, 186, 200, 200, 241, 241, 250, 250, 339, 339, 403, 403, 481, 481, 485, 485, 507, 507, 522, 522, 553, 553, 574, 574], "q = (0, 0, 1/2)": [68, 68, 87, 87, 109, 109, 117, 117, 135, 135, 168, 168, 200, 200, 207, 207, 218, 218, 266, 266, 354, 354, 401, 401, 471, 471, 483, 483, 506, 506, 544, 544, 559, 559, 563, 563], "q = (1/2, 0, 0)": [71, 71, 82, 82, 105, 105, 115, 115, 156, 156, 164, 164, 181, 181, 205, 205, 237, 237, 253, 253, 338, 338, 404, 404, 480, 480, 489, 489, 500, 500, 534, 534, 554, 554, 569, 569], "q = (0, 1/2, 0)": [71, 71, 74, 74, 85, 85, 106, 106, 115, 115, 169, 169, 184, 184, 219, 219, 247, 247, 269, 269, 332, 332, 407, 407, 469, 469, 488, 488, 501, 501, 514, 514, 549, 549, 587, 587], "q = (0, 1/2, 1/2)": [72, 72, 80, 80, 99, 99, 117, 117, 149, 149, 176, 176, 185, 185, 210, 210, 216, 216, 265, 265, 350, 350, 404, 404, 468, 468, 486, 486, 504, 504, 531, 531, 561, 561, 572, 572], "q = (1/2, 1/2, 1/2)": [85, 85, 89, 89, 121, 121, 126, 126, 164, 164, 175, 175, 190, 190, 195, 195, 224, 224, 226, 226, 371, 371, 385, 385, 473, 473, 485, 485, 520, 520, 529, 529, 566, 566, 572, 572], "q = (1/2, 0, 1/2)": [86, 86, 86, 86, 137, 137, 137, 137, 157, 157, 157, 157, 194, 194, 194, 194, 227, 227, 227, 227, 377, 377, 377, 377, 478, 478, 478, 478, 525, 525, 525, 525, 571, 571, 571, 571]}, "dispersion_cm-1": {"(ζ, 0, 0)": {"ζ = 0": [0, 0, 0, 95, 102, 106, 108, 115, 127, 155, 158, 161, 183, 184, 195, 243, 247, 249, 255, 283, 315, 359, 385, 423, 470, 487, 488, 488, 488, 515, 517, 540, 541, 549, 557, 573], "ζ = 1/4*": [39, 51, 65, 95, 99, 110, 117, 119, 130, 151, 154, 169, 174, 186, 193, 233, 235, 253, 254, 268, 323, 352, 391, 417, 473, 485, 488, 490, 492, 511, 522, 537, 548, 552, 561, 574], "ζ = 1/2": [71, 71, 82, 82, 105, 105, 115, 115, 156, 156, 164, 164, 181, 181, 205, 205, 237, 237, 253, 253, 338, 338, 404, 404, 480, 480, 489, 489, 500, 500, 534, 534, 554, 554, 569, 569]}, "(0, ζ, 0)": {"ζ = 0": [0, 0, 0, 95, 98, 106, 108, 115, 127, 154, 158, 163, 183, 184, 190, 243, 244, 249, 256, 283, 315, 359, 384, 423, 470, 471, 488, 488, 488, 508, 515, 526, 540, 557, 572, 595], "ζ = 1/4*": [39, 39, 41, 93, 98, 98, 106, 113, 122, 127, 164, 170, 181, 184, 202, 233, 244, 251, 259, 279, 320, 349, 393, 418, 469, 470, 488, 488, 492, 510, 511, 521, 543, 555, 578, 593], "ζ = 1/2": [71, 71, 74, 74, 85, 85, 106, 106, 115, 115, 169, 169, 184, 184, 219, 219, 247, 247, 269, 269, 332, 332, 407, 407, 469, 469, 488, 488, 501, 501, 514, 514, 549, 549, 587, 587]}, "(0, 0, ζ)": {"ζ = 0": [0, 0, 0, 95, 98, 107, 108, 116, 127, 154, 158, 161, 184, 187, 190, 244, 247, 248, 255, 283, 315, 359, 384, 423, 471, 472, 487, 488, 488, 515, 526, 540, 541, 557, 561, 572], "ζ = 1/4*": [37, 54, 80, 95, 97, 102, 120, 120, 121, 144, 156, 165, 181, 193, 198, 233, 238, 238, 257, 276, 329, 375, 375, 417, 471, 471, 484, 485, 495, 514, 531, 545, 547, 558, 561, 571], "ζ = 1/2": [68, 68, 87, 87, 109, 109, 117, 117, 135, 135, 168, 168, 200, 200, 207, 207, 218, 218, 266, 266, 354, 354, 401, 401, 471, 471, 483, 483, 506, 506, 544, 544, 559, 559, 563, 563]}}, "density_of_states": {"bin_width_cm-1": 40, "percent_of_modes": [0, 6, 13, 10, 11, 8, 7, 0, 4, 4, 3, 5, 12, 9, 7]}, "mean_frequency_cm-1": 302, "mean_frequency_by_element_cm-1": {"Si": 386, "S": 260}, "debye_temperature_of_the_mean_frequency_K": 580, "widest_gap_cm-1": 45, "branch_groups": [{"branches": 20, "range_cm-1": [0, 283], "kinetic_energy_percent": {"S": 77, "Si": 23}}, {"branches": 4, "range_cm-1": [315, 423], "kinetic_energy_percent": {"S": 94}}, {"branches": 12, "range_cm-1": [468, 595], "kinetic_energy_percent": {"Si": 60, "S": 40}}], "zero_point_energy_meV_per_atom": 56.2, "vibrational_free_energy_meV_per_atom": {"50 K": 56, "100 K": 54, "200 K": 42, "298 K": 22, "600 K": -78, "1000 K": -267}, "vibrational_entropy_J_per_K_mol_atoms": {"50 K": 2.0, "100 K": 6.8, "200 K": 15.9, "298 K": 23.4, "600 K": 38.9, "1000 K": 51.2}, "isochoric_heat_capacity_J_per_K_mol_atoms": {"50 K": 4.2, "100 K": 9.8, "200 K": 16.8, "298 K": 20.3, "600 K": 23.6, "1000 K": 24.4}, "isochoric_specific_heat_at_298_K_J_per_g_K": 0.66, "mean_on_site_force_constant_N_per_m": {"Si": 299, "S": 176}, "rms_displacement_along_one_axis_at_298_K_Å": {"Si": 0.092, "S": 0.111}, "rms_displacement_along_one_axis_at_0_K_Å": {"Si": 0.049, "S": 0.056}, "rms_displacement_by_axis_at_298_K_Å": {"Si": {"a": 0.091, "b": 0.096, "c": 0.088}, "S": {"a": 0.122, "b": 0.107, "c": 0.103}}}, "measured": ["Measured on SiS2 (Ibam): heat capacity 77 J/(mol K).", "Measured on SiS2 (Ibam): heat capacity 18.52 cal/(mol K), or 25.83 J/(K·mol of atoms) (298 K).", "Measured on SiS2 (Ibam): heat capacity 77.5 J/(mol K) (298 K).", "Measured on SiS2 (bulk chain structure of edge-sharing tetrahedra, Ibam): highest zone-centre phonon 630 cm⁻¹ (Raman).", "Measured on SiS2 (Ibam): standard entropy 80.3 J/(mol K) (298 K).", "Measured on SiS2 (Ibam): standard entropy 80 J/(mol K)."], "ground_state": {"method": "r²SCAN", "program": "dft", "energy_above_hull_meV_per_atom": 49, "magnetic_order": "none"}, "notes_on_the_results": {"notes": ["The zone's boundary is listed only where a wave doubles the cell. The softest mode there has 79% of its kinetic energy on S and 21% on Si. S moves furthest.", "The remaining notes are on the crystal's structure and ground state.", "The crystal lies 49 meV per atom above another structure of this formula, one built by analogy with a form of GeS₂, in space group P2_1/c, whose strongest bonds, judged by their lengths, form layers.", "Another structure of this formula, a measured one (COD 1010272) in space group Ibam, whose strongest bonds, judged by their lengths, form chains, lies 48 meV per atom below the crystal."]}, "run_times": {"this_property": ["r²SCAN single point, 82 runs: from 9 s (12 atoms, 32 k-points) to 30 s (24 atoms, 16 k-points) on 4 vCPUs, summing to 25 min.", "r²SCAN single point, 36 runs (48 atoms, 8 k-points): 6 to 20 s each on 16 vCPUs, summing to 6.2 min.", "r²SCAN DFPT permittivity and Born charges with their ground state (12 atoms, 36 k-points, further k-points of its own for the field's response): 12 s on 16 vCPUs (Intel Xeon).", "phonopy, phonon spectrum and thermal properties from given force constants (12 atoms): 2 s on 4 vCPUs (AMD EPYC).", "phonopy, phonon density of states from given force constants (12 atoms): 1 s on 4 vCPUs (AMD EPYC).", "phonopy, phonon dispersion from given force constants (12 atoms): 1 s on 4 vCPUs (AMD EPYC).", "Together these used 3.4 vCPU-hours."]}}